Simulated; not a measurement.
{"formula": "Ni5SiTe2", "space_group": "I4/mmm", "property": "band gap", "method": {"name": "HSE06, without phonons or spin–orbit coupling, but for the values that name the coupling", "program": "dft", "known_error": "In our tests HSE06 closed several narrow gaps, of up to 0.3 eV, and an optical one of 0.75 eV. A zero can also be false where the real crystal has a lower symmetry."}, "notes": ["The calculation keeps the crystal's symmetry, so it could miss a gap that needs orbitals or charges to order, or atoms to pair."], "structure": {"cell": {"a": 3.6, "c": 19.204}, "sites": [["Ni", "2a", 0, 0, 0], ["Ni", "8g", 0, 0.5, 0.084], ["Si", "2b", 0, 0, 0.5], ["Te", "4e", 0, 0, 0.1739]], "relaxed_in": "r²SCAN+rVV10", "starting_structure": "a guess, made by putting other elements into another crystal's structure, and relaxing or resizing it with learned potentials"}, "values": {"band_gap_eV": 0.0, "band_gap_with_spin_orbit_eV": 0.0}, "ground_state": {"method": "r²SCAN+rVV10", "program": "dft", "energy_above_hull_meV_per_atom": 0, "band_gap_eV": 0.0, "band_gap_with_spin_orbit_eV": 0.0, "magnetic_order": "none"}, "notes_on_the_results": {"notes": ["When HSE06 is made self-consistent with spin–orbit coupling, there is still no gap."]}, "run_times": {"this_property": ["HSE06 single point with band energies (8 atoms, 144 k-points, bands at 9 k-points): 61 min on 16 vCPUs (AMD EPYC).", "HSE06 single point (8 atoms, 144 k-points): 52 min on 16 vCPUs (AMD EPYC).", "r²SCAN+SOC single point with band energies (8 atoms, 243 k-points, with a search for the band edges over many further k-points): 15 s on 16 vCPUs (AMD EPYC).", "HSE06+SOC single point with band energies (8 atoms, 144 k-points, bands at 2 k-points): 94 s on 32 vCPUs (AMD EPYC).", "r²SCAN single point, 2 runs (8 atoms): 6 s (100 k-points) and 14 s (800 k-points) on 4 vCPUs (AMD EPYC).", "r²SCAN single point with band energies (8 atoms, 400 k-points, bands at 184 k-points): 22 s on 4 vCPUs (AMD EPYC).", "Together these used 31 vCPU-hours."]}}